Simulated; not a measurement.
{"formula": "MgGa2SiAs4", "space_group": "I-42m", "property": "infrared spectrum", "method": {"name": "r²SCAN, from the harmonic vibrations at Γ and the Born charges", "program": "dft", "known_error": "In our tests of r²SCAN on 200 measured infrared and Raman lines of 41 crystals, half of the frequencies were within 1.6% and nine in ten within 7%, soft ones worst, but no intensity was compared with a measurement."}, "notes": ["By symmetry, the optical modes are 2A1 + 2B1, seen in Raman spectra alone; 4B2 + 6E, seen in both Raman and infrared spectra; and A2, seen in neither.", "Only a few kinds of bond are examined in naming a mode's motion, so it may also stretch others.", "The lines are at their harmonic, transverse frequencies. Stability away from Γ wasn't calculated. Intensities are areas, averaged over directions and for a mole of the formula as it's written. A relative one has the largest as 100, and is null where symmetry forbids the line. Brackets give the direction of the field that is absorbed. Only the main shares of the kinetic energy are given.", "The remaining notes are on the crystal's structure and ground state.", "The gap in r²SCAN is typically 20 to 30% too narrow, by our tests."], "caution": "Some of these results are doubtful; see the notes after them.", "values": {"infrared_active_lines": 10, "strongest_line_cm-1": 245, "its_intensity_km_per_mol": 471, "total_intensity_km_per_mol": 1951, "highest_polar_longitudinal_frequency_cm-1": 397, "lines": [{"frequency_cm-1": 83, "symmetry": "E (⊥ c)", "relative_intensity": 1, "raman_active": true, "kinetic_energy": "As 62%, Ga 23%"}, {"frequency_cm-1": 96, "symmetry": "B1", "relative_intensity": null, "raman_active": true, "kinetic_energy": "Ga 69%, As 31%"}, {"frequency_cm-1": 122, "symmetry": "E (⊥ c)", "relative_intensity": 1, "raman_active": true, "kinetic_energy": "As 54%, Ga 38%"}, {"frequency_cm-1": 132, "symmetry": "B2 (∥ c)", "relative_intensity": 0, "raman_active": true, "kinetic_energy": "As 63%, Mg 26%"}, {"frequency_cm-1": 186, "symmetry": "A2", "relative_intensity": null, "raman_active": false, "kinetic_energy": "As 100%", "motion": "stretches Ga–As"}, {"frequency_cm-1": 194, "symmetry": "A1", "relative_intensity": null, "raman_active": true, "kinetic_energy": "As 100%"}, {"frequency_cm-1": 217, "symmetry": "E (⊥ c)", "relative_intensity": 9, "raman_active": true, "kinetic_energy": "Ga 65%, As 30%", "motion": "stretches Ga–As"}, {"frequency_cm-1": 218, "symmetry": "A1", "relative_intensity": null, "raman_active": true, "kinetic_energy": "As 100%"}, {"frequency_cm-1": 241, "symmetry": "B2 (∥ c)", "relative_intensity": 48, "raman_active": true, "kinetic_energy": "Ga 70%, As 29%", "motion": "stretches Ga–As"}, {"frequency_cm-1": 245, "symmetry": "E (⊥ c)", "relative_intensity": 100, "raman_active": true, "kinetic_energy": "As 55%, Ga 45%", "motion": "stretches Ga–As"}, {"frequency_cm-1": 249, "symmetry": "B1", "relative_intensity": null, "raman_active": true, "kinetic_energy": "As 69%, Ga 31%", "motion": "stretches Ga–As"}, {"frequency_cm-1": 307, "symmetry": "B2 (∥ c)", "relative_intensity": 20, "raman_active": true, "kinetic_energy": "Mg 67%, As 33%"}, {"frequency_cm-1": 309, "symmetry": "E (⊥ c)", "relative_intensity": 68, "raman_active": true, "kinetic_energy": "Mg 79%, As 19%"}, {"frequency_cm-1": 384, "symmetry": "B2 (∥ c)", "relative_intensity": 72, "raman_active": true, "kinetic_energy": "Si 83%", "motion": "stretches Si–As"}, {"frequency_cm-1": 384, "symmetry": "E (⊥ c)", "relative_intensity": 94, "raman_active": true, "kinetic_energy": "Si 80%, As 19%", "motion": "stretches Si–As"}]}, "structure": {"cell": {"a": 5.769, "c": 11.111}, "sites": [["Mg", "2a", 0, 0, 0], ["Ga", "4d", 0, 0.5, 0.25], ["Si", "2b", 0, 0, 0.5], ["As", "8i", 0.2341, 0.2341, 0.3751]], "relaxed_in": "r²SCAN", "starting_structure": "a calculated one from the Alexandria database"}, "ground_state": {"method": "r²SCAN", "program": "dft", "energy_above_hull_meV_per_atom": 14, "magnetic_order": "none"}, "notes_on_the_results": {"notes": ["The second strongest line, at 384 cm⁻¹, is 94% as strong as the strongest, so a small error could make them change places.", "The Born charges, as means over directions and each element's atoms, are 1.78 for Mg, 2.34 for Ga, 1.93 for Si and −2.10 for As. A line's dipole needn't follow from the mean Born charges, since their principal values run from 1.66 to 2.48 for Si."]}, "run_times": {"this_property": ["r²SCAN DFPT Γ-point phonons, permittivity and Born charges with their ground state (8 atoms, 147 k-points, 8×8×8 k-mesh for the density and further k-points of its own for the field's response): 46 s on 16 vCPUs (AMD EPYC)."]}}